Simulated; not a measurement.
{"formula": "Cs3In2Bi3", "space_group": "Cmcm", "property": "relaxed structure and formation energy", "method": {"name": "r²SCAN+rVV10", "program": "our DFT code"}, "notes": ["A learned potential took the relaxation's first steps, and DFT finished it. No distortion of lower symmetry was looked for, except any that an order of spins or orbitals brings, so the crystal may be unstable against one.", "The values with spin–orbit coupling rest on a further run, with no atom moved. All the others leave it out. In our tests on six compounds, our DFT code and VASP differed by 0.01 eV per atom on average in the coupling's effect on the formation energy.", "The hull is built from a list of measured and predicted phases of these elements, in the same method. Most of those were relaxed by a learned potential and then loosely by DFT, which in a few left the potential's cell as it was.", "Without spin–orbit coupling, which lowers free atoms of Tl, Pb, Bi and Po, the cohesive energy is too high.", "A label such as Cs1 counts that element's sites, in the structure's order.", "The formation energy is relative to bcc Cs, fcc In and rhombohedral Bi.", "Our list of phases has no other structure of this formula, so none was compared."], "caution": "Some of these results are doubtful; see the notes after them.", "structure": {"cell": {"a": 5.042, "b": 15.078, "c": 17.325}, "sites": [["Cs", "4c", 0, 0.1335, 0.25], ["Cs", "8f", 0, 0.4386, 0.1094], ["In", "8f", 0, 0.2612, 0.5947], ["Bi", "4c", 0, 0.83, 0.25], ["Bi", "8f", 0, 0.14, 0.0432]], "relaxed_in": "r²SCAN+rVV10", "before_relaxation": {"source": "a calculated one from the Alexandria database", "space_group": "Cmcm", "cell": {"a": 5.162, "b": 15.615, "c": 17.613}, "sites": [["Cs", "4c", 0, 0.1425, 0.25], ["Cs", "8f", 0, 0.4341, 0.1101], ["In", "8f", 0, 0.2621, 0.5939], ["Bi", "4c", 0, 0.8283, 0.25], ["Bi", "8f", 0, 0.1412, 0.0431]]}}, "values": {"formation_energy_eV_per_atom": -0.463, "energy_above_hull_meV_per_atom": 29, "cohesive_energy_eV_per_atom": 2.37, "band_gap_eV": 0.0, "states_at_fermi_level_per_eV_per_atom": 0.03, "unenhanced_sommerfeld_coefficient_mJ_per_K2_per_mol_of_atoms": 0.08, "density_g_per_cm3": 6.33, "volume_Å3_per_atom": 41.16, "magnetic_order": "none", "formation_energy_with_spin_orbit_eV_per_atom": -0.48, "band_gap_with_spin_orbit_eV": 0.0, "states_at_fermi_level_with_spin_orbit_per_eV_per_atom": 0.03, "dimensions_of_bonding": 3, "is_polar": false, "nearest_neighbours_Å": {"In–Bi": 3.01, "Cs–Bi": 3.59}, "neighbours": {"Cs1": "5 Bi (2 at 3.59, 2 at 3.89 and 1 at 4.58 Å), 4 In at 4.01 Å and 4 Cs at 4.57 Å", "Cs2": "6 Bi (2 at 3.84, 2 at 3.87 and 2 at 4.11 Å), 4 In (2 at 3.94, 1 at 4.43 and 1 at 4.53 Å) and 3 Cs (1 at 4.22 and 2 at 4.57 Å) [1 more Bi at 4.65 Å]", "In": "4 Bi (1 at 3.01, 1 at 3.02 and 2 at 3.06 Å), 6 Cs at 3.94 to 4.53 Å and 2 In at 4.15 Å", "Bi1": "2 In at 3.02 Å (126° apart) and 7 Cs (4 at 3.87, 2 at 3.89 and 1 at 4.58 Å)", "Bi2": "3 In (1 at 3.01 and 2 at 3.06 Å) and 5 Cs (1 at 3.59, 2 at 3.84 and 2 at 4.11 Å) [1 more Cs at 4.65 Å]"}, "lowest_mixture_of_other_formulas": [{"formula": "Cs7In4Bi6", "space_group": "P-1", "share_of_atoms": 0.797, "formation_energy_eV_per_atom": -0.53, "structure_is_from": "the Materials Project"}, {"formula": "CsIn2Bi2", "space_group": "I4/mmm", "share_of_atoms": 0.156, "formation_energy_eV_per_atom": -0.338, "structure_is_from": "Alexandria"}, {"formula": "CsBi2", "space_group": "Fd-3m", "share_of_atoms": 0.047, "formation_energy_eV_per_atom": -0.383, "structure_is_from": "the Materials Project"}], "energy_above_that_mixture_meV_per_atom": 29}, "notes_on_the_results": {"notes": ["The states at the Fermi level are averaged over about 0.1 eV. Its bands overlap so little that this average may be what gives it most of them, so they and the Sommerfeld coefficient are only rough.", "The relaxed crystal is itself among the listed phases, one from Alexandria.", "No moments survive from a start with parallel spins.", "Any gap is under 0.05 eV, as the valence and conduction bands touch or nearly do.", "With spin–orbit coupling any gap is at most 0.05 eV.", "Its bands, in r²SCAN+rVV10, touch or overlap only slightly, and that functional can close a real gap."], "on_the_method": {"known_error": "On compounds with a large volume per atom in our tests, it missed measured formation enthalpies by 0.06 eV per atom and volumes by 1.7% on average. Its competing phases and elements may have used any of our builds. Put on one zero, their energies agreed within 0.13 meV per atom in nine of ten, but about one magnetic run in fifty ended in another state."}}, "run_times": {"relaxation_and_ground_state": ["The learned potential PET-MAD, first guess at the structure, which DFT may not use (16 atoms): 8 s on 4 vCPUs (Intel Xeon).", "Our DFT code, r²SCAN+rVV10 single point, 2 runs (16 atoms): 24 s (48 k-points, light settings) and 68 s (20 k-points, spin-polarised) on 4 vCPUs (Intel Xeon).", "Our DFT code, r²SCAN+rVV10 single point (16 atoms, 48 k-points, spin-polarised, light settings): 12 s on 16 vCPUs (Intel Xeon).", "Our DFT code, r²SCAN+rVV10 relaxation, 3 runs (16 atoms): from 23 s (180 k-points, 2 steps) to 80 s (80 k-points, 6 steps) on 16 vCPUs (Intel Xeon), summing to 2.1 min.", "Our DFT code, r²SCAN+rVV10 single point with band energies, 3 runs (16 atoms, 80 k-points): from 12 s (bands at 7 k-points) to 33 s (bands at 85 k-points) on 16 vCPUs (Intel Xeon), summing to 64 s.", "Our DFT code, r²SCAN+rVV10 single point with density of states (16 atoms, 48 k-points, 384-point k-mesh for the density of states): 33 s on 16 vCPUs (Intel Xeon).", "Our DFT code, r²SCAN+rVV10+SOC single point with density of states (16 atoms, 48 k-points, 384-point k-mesh for the density of states): 13 min on 16 vCPUs (Intel Xeon).", "Our DFT code, r²SCAN+rVV10+SOC single point with band energies, 2 runs (16 atoms, 48 k-points): 30 s (bands at 13 k-points) and 71 s (with a search for the band edges over many further k-points) on 16 vCPUs (Intel Xeon).", "Together these used 5.0 vCPU-hours."]}}